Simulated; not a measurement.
{"formula": "InSbS", "space_group": "Cm", "property": "lattice thermal conductivity", "of": {"temperature_K": 300}, "method": {"name": "the phonons' Boltzmann equation with three-phonon, four-phonon and isotope scattering, and wave-like tunnelling between branches, on forces from r²SCAN+rVV10", "program": "The DFT code, phono3py 4.13 and FourPhonon 1.3, with our own scripts for the force constants", "known_error": "In our test of r²SCAN+rVV10 near 300 K on 14 crystals of layers or chains, and none of molecules, it was typically a factor of 1.4 from the measured value, and mostly too high."}, "notes": ["The crystal is taken as perfectly ordered, and any mixing of its elements on one kind of site, as in a solid solution, would usually lower the conductivity, and greatly if their masses differ widely.", "The conductivity is a mean over directions, for the perfect lattice as it is at 0 K, whether or not that survives to this temperature.", "The force constants were fitted to the forces in 244 randomly displaced supercells, with Born charges found by perturbation theory with r²SCAN.", "Across weak bonds the value is the least sure: in three layered crystals, other random supercells moved it by 11 to 24%, and the ratio of the best direction to the worst by up to 37%.", "The strongest bonds set the cubic forces' share, which says little of a loosely held atom.", "The carriers' medians are weighted by the heat that each mode carries, and that of the free path needn't be the product of the other two. These medians follow whichever modes still carry the heat, so more scattering can raise them.", "The carriers' speed along a direction is only its part that way, and the figures that name no direction are of the mean.", "Branches are counted from the lowest at each wavevector.", "The phonons' mesh has 2,090 wavevectors, and a listed mode's share of the heat is that of all its equivalent wavevectors together. The modes nearest Γ also stand for the longer waves that the mesh misses, so their shares, and those of the lowest frequencies, depend on the mesh.", "Tunnelling between branches is in the conductivity, and is left out of the shares of the heat and of the medians.", "The grains' walls are taken to scatter every phonon. The values by axis within one grain include tunnelling.", "An element's sites are numbered in the order in which the structure lists them.", "Wavevectors q are in the reciprocal axes of the conventional cell.", "The values leave out spin–orbit coupling.", "The remaining notes are on the crystal's structure and ground state.", "Without spin–orbit coupling, a narrow gap in r²SCAN+rVV10 of a compound of Sb, Te, Hg or Tl can be too wide as well as too narrow."], "caution": "The crystal's structure or ground state is in some doubt; see the notes after the results.", "structure": {"cell": {"a": 12.817, "b": 4.022, "c": 7.246, "beta": 116.95}, "sites": [["In", "2a", 0, 0, 0], ["In", "2a", 0.2284, 0, 0.6379], ["Sb", "2a", 0.2304, 0, 0.0294], ["Sb", "2a", 0.8893, 0, 0.2636], ["S", "2a", 0.4455, 0, 0.7499], ["S", "2a", 0.6428, 0, 0.4222]], "relaxed_in": "r²SCAN+rVV10", "starting_structure": "a calculated one from the Alexandria database"}, "values": {"conductivity_W_per_m_K": 4.1, "conductivity_by_axis_W_per_m_K": {"a": 3.5, "b": 6.8, "c": 2.1}, "principal_conductivities_W_per_m_K": [1.9, 3.5, 6.8], "isotopically_pure_conductivity_W_per_m_K": 4.1, "conductivity_in_100_nm_grains_W_per_m_K": 2.3, "conductivity_by_axis_within_one_100_nm_grain_W_per_m_K": {"a": 1.9, "b": 4.1, "c": 1.1}, "frequency_below_which_heat_is_carried_in_100_nm_grains_cm-1": {"50%": 45, "90%": 85}, "percent_of_heat_by_the_lowest_three_branches_in_100_nm_grains": 59, "lattice_thermal_diffusivity_mm2_per_s": 2.9, "isochoric_heat_capacity_MJ_per_m3_K": 1.41, "heat_carriers": {"median_free_path_nm": 63, "median_speed_km_per_s": 1.8, "median_lifetime_ps": 34, "percent_of_heat_capacity_that_carries_half_the_heat": 1.1}, "heat_carriers_along_the_best_direction": {"median_speed_km_per_s": 1.5, "median_lifetime_ps": 28, "percent_of_heat_capacity_that_carries_half_the_heat": 1.0}, "heat_carriers_along_the_worst_direction": {"median_speed_km_per_s": 1.1, "median_lifetime_ps": 47, "percent_of_heat_capacity_that_carries_half_the_heat": 0.32}, "frequency_below_which_heat_is_carried_cm-1": {"50%": 33, "90%": 75}, "percent_of_heat_by_frequency_cm-1": {"0 to 10": 4, "10 to 20": 20, "20 to 30": 22, "30 to 40": 16, "40 to 50": 9, "50 to 60": 8, "60 to 70": 7, "70 to 80": 6, "80 to 90": 3, "over 90": 5}, "percent_of_heat_by_branch": {"1": 22, "2": 25, "3": 26, "4": 8, "5": 5, "6": 7, "7 to 18": 6}, "modes_that_carry_the_most_heat": [{"branch": 3, "at": "q = (0, 1/19, 0)", "equivalent_wavevectors": 2, "frequency_cm-1": 18, "speed_km_per_s": 4.0, "lifetime_ps": 200, "percent_of_heat": 3.1}, {"branch": 3, "at": "q = (1/5, 1/19, −1/11)", "equivalent_wavevectors": 4, "frequency_cm-1": 25, "speed_km_per_s": 3.5, "lifetime_ps": 110, "percent_of_heat": 2.6}, {"branch": 1, "at": "q = (0, 1/19, 0)", "equivalent_wavevectors": 2, "frequency_cm-1": 7, "speed_km_per_s": 1.9, "lifetime_ps": 530, "percent_of_heat": 1.9}, {"branch": 3, "at": "q = (0, 1/19, 1/11)", "equivalent_wavevectors": 4, "frequency_cm-1": 25, "speed_km_per_s": 4.0, "lifetime_ps": 63, "percent_of_heat": 1.8}, {"branch": 3, "at": "q = (1/5, 0, −1/11)", "equivalent_wavevectors": 2, "frequency_cm-1": 18, "speed_km_per_s": 3.3, "lifetime_ps": 110, "percent_of_heat": 1.5}, {"branch": 1, "at": "q = (1/5, 0, −1/11)", "equivalent_wavevectors": 2, "frequency_cm-1": 10, "speed_km_per_s": 1.8, "lifetime_ps": 360, "percent_of_heat": 1.5}, {"branch": 3, "at": "q = (1/5, 1/19, 0)", "equivalent_wavevectors": 4, "frequency_cm-1": 28, "speed_km_per_s": 3.6, "lifetime_ps": 58, "percent_of_heat": 1.5}, {"branch": 1, "at": "q = (0, 1/19, 1/11)", "equivalent_wavevectors": 4, "frequency_cm-1": 10, "speed_km_per_s": 1.9, "lifetime_ps": 200, "percent_of_heat": 1.3}], "heat_capacity_weighted_anharmonic_linewidth_percent_of_frequency": 1.5, "cubic_forces_at_classical_thermal_displacements_percent_of_harmonic": 19, "four_phonon_percent_of_heat_carrying_phonons_scattering": 11, "tunnelling_percent_of_conductivity": 1}, "ground_state": {"method": "r²SCAN+rVV10", "program": "dft", "energy_above_hull_meV_per_atom": 70, "magnetic_order": "none"}, "notes_on_the_results": {"notes": ["The direction of the lowest principal value lies 8° from the normal to a and b.", "The conductivity would be 14% higher without four-phonon scattering, and 3% lower in the relaxation-time approximation.", "Our own correction for the longest sound waves, which phono3py's mesh samples poorly, gives 11% of the conductivity.", "By the fitted force constants, the lowest optical mode at Γ is 48 cm⁻¹, with 55% of its kinetic energy on In (28% on In1 and 27% on In2) and 38% on Sb (23% on Sb2 and 15% on Sb1); and the lowest mode of the waves that double the cell, at the zone-boundary point q = (1, 0, 0), is 25 cm⁻¹, with 46% of its kinetic energy on In (32% on In2 and 14% on In1), 41% on Sb (23% on Sb1 and 18% on Sb2) and 13% on S. Under 40 cm⁻¹ the fit can be off by tens of cm⁻¹, and can hide a weak instability. A mode can be low because its atoms are heavy, so these shares needn't show which atom is held most loosely.", "A separate calculation of its harmonic spectrum, by frozen waves, found no imaginary mode at its own wavevectors.", "The remaining notes are on the crystal's structure and ground state.", "The crystal lies 70 meV per atom above another structure of this formula, one from our own calculations in space group Pnma."]}, "run_times": {"this_property": ["Drawing of randomly displaced supercells: 1 s on 4 vCPUs (Intel Xeon).", "r²SCAN+rVV10 single point, 166 runs: from 5 s (30 atoms, 9 k-points) to 14 s (30 atoms, 12 k-points) on 16 vCPUs (AMD EPYC), summing to 24 min.", "r²SCAN+rVV10 single point, 82 runs: from 10 s (18 atoms, 12 k-points) to 21 s (18 atoms, 18 k-points) on 4 vCPUs (AMD EPYC), summing to 19 min.", "r²SCAN DFPT permittivity and Born charges with their ground state (6 atoms, 160 k-points, further k-points of its own for the field's response): 52 s on 16 vCPUs (AMD EPYC).", "phono3py and FourPhonon, phonon Boltzmann transport with three-phonon scattering and randomly sampled four-phonon processes, after a fit of force constants to given forces (6 atoms, 2,090 three-phonon q-points): 4.7 min on 16 vCPUs (AMD EPYC).", "Together these used 9.2 vCPU-hours."]}}